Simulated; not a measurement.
{"material": "amorphous Zr₁O₁.₄₅N₀.₃₆ on 4H-SiC", "family": "amorphous insulators on GaN and silicon carbide", "design": {"channel": "4H-SiC", "host": "Zr", "guest": null, "share": 0.5, "nitrogen": 0.2}, "what": "one periodic stack of amorphous Zr₁O₁.₄₅N₀.₃₆ and 4H-SiC(0001), with two interfaces", "formula": "Zr34C120H24N14O59Si120", "method": "Quenched from the melt with the learned potential PET-MAD, and partly relaxed in r²SCAN with the channel's inner planes held. The barriers use this stack's line-up, HSE06 edges for the channel, and dielectric-dependent PBE0 edges for the vibrating glass. The channel is two mirrored halves, whose backs are capped with hydrogen and face each other across a gap.", "check_against_measurements": {"summary": "Barriers for holes were compared with 18 photoemission values from three groups, mostly of simple oxides on GaN. A change of insulator within one group's values was 0.63 eV off, against 1.03 eV for predicting no change, but among the metal oxides alone it was hardly better than predicting no change. Barriers for electrons failed the same check (1.6 eV off, no better than no change), and oxynitrides, the interface's own dipole and the other properties are unchecked.", "properties": {"barrier for holes": {"bar": "missed, with an error in a change of 0.63 eV, where 0.5 was allowed and predicting no change gives 1.03", "least_change_taken_as_resolved": "0.65 eV"}}, "failed": {"barrier for electrons": "an error in a change of 1.63 eV, against a bar of 0.50 and 1.60 for predicting no change"}}, "known_limit": "Against 12 measured cases on GaN and SiC, ten of this method's conduction edges were within about 0.8 eV, as often high as low. MgO's was about 3 eV too low, and that of an oxide of Al and Ti 1.5 eV too high. So a change in the barrier for electrons between insulators was no better than predicting none.", "caveats": ["By our own rule, a cell is partly crystallised if its cations' strongest Bragg peak is over half a perfect crystal's. Glassy ones have 0.15 to 0.4 of it, and some lie between.", "The hybrid's gaps of these glasses can miss those of real films by about 2 eV either way. Silica's is 9.9 eV against a measured 8.9 (Afanas'ev and Stesmans, 2000), and MgO's barriers on GaN are 2.3 eV for holes and 0.1 for electrons, against a measured 1.2 and 2.8 (Supardan and colleagues, 2019)."], "quench_ps": 13.8, "partly_crystallised": false, "strongest_bragg_peak_of_the_cations": 0.297, "barriers_ev": {"electrons": 0.137, "holes": 0.864}, "r2scan_gap_at_one_k_point_ev": 2.792, "largest_force_left_ev_angstrom": 0.334, "structure_from_learned_potential": {"lattice_angstrom": [[9.228, 5.328, 0.0], [-9.228, 5.328, 0.0], [0.0, 0.0, 44.228]], "sites_fractional": [["Si", 0.0013, 0.5092, 0.6206], ["Si", 0.1679, 0.8427, 0.6223], ["Si", 0.0006, 0.0098, 0.6207], ["Si", 0.1718, 0.3422, 0.6181], ["Si", 0.3348, 0.6732, 0.62], ["Si", 0.3354, 0.1735, 0.6193], ["Si", 0.5016, 0.5056, 0.6195], ["Si", 0.6688, 0.8396, 0.6189], ["Si", 0.4986, 0.0049, 0.6198], ["Si", 0.6662, 0.3384, 0.6185], ["Si", 0.837, 0.6764, 0.62], ["Si", 0.8315, 0.1724, 0.6188], ["C", 0.1684, 0.6745, 0.6067], ["C", 0.3332, 0.0048, 0.6057], ["C", 0.1682, 0.1731, 0.6055], ["C", 0.3361, 0.5081, 0.6051], ["C", 0.5002, 0.8383, 0.6057], ["C", 0.5006, 0.3391, 0.605], ["C", 0.669, 0.6719, 0.6058], ["C", 0.8343, 0.0064, 0.6051], ["C", 0.665, 0.1703, 0.6054], ["C", 0.8349, 0.507, 0.6057], ["C", 0.0026, 0.8422, 0.6065], ["C", 0.0016, 0.3407, 0.6061], ["Si", 0.1669, 0.6683, 0.5634], ["Si", 0.3329, 0.0002, 0.563], ["Si", 0.1667, 0.1673, 0.5627], ["Si", 0.3338, 0.5015, 0.5625], ["Si", 0.4996, 0.834, 0.5628], ["Si", 0.4999, 0.3342, 0.5625], ["Si", 0.6673, 0.6674, 0.5628], ["Si", 0.8337, 0.0009, 0.5627], ["Si", 0.666, 0.1668, 0.5626], ["Si", 0.8339, 0.5015, 0.5629], ["Si", 0.0007, 0.835, 0.5633], ["Si", 0.0002, 0.3348, 0.5629], ["C", 0.1667, 0.5, 0.5486], ["C", 0.3333, 0.8333, 0.5486], ["C", 0.1667, 1.0, 0.5486], ["C", 0.3333, 0.3333, 0.5486], ["C", 0.5, 0.6667, 0.5486], ["C", 0.5, 0.1667, 0.5486], ["C", 0.6667, 0.5, 0.5486], ["C", 0.8333, 0.8333, 0.5486], ["C", 0.6667, 1.0, 0.5486], ["C", 0.8333, 0.3333, 0.5486], ["C", 0.0, 0.6667, 0.5486], ["C", 0.0, 0.1667, 0.5486], ["Si", 0.1667, 0.5, 0.5058], ["Si", 0.3333, 0.8333, 0.5058], ["Si", 0.1667, 1.0, 0.5058], ["Si", 0.3333, 0.3333, 0.5058], ["Si", 0.5, 0.6667, 0.5058], ["Si", 0.5, 0.1667, 0.5058], ["Si", 0.6667, 0.5, 0.5058], ["Si", 0.8333, 0.8333, 0.5058], ["Si", 0.6667, 1.0, 0.5058], ["Si", 0.8333, 0.3333, 0.5058], ["Si", 0.0, 0.6667, 0.5058], ["Si", 0.0, 0.1667, 0.5058], ["C", 0.1667, 0.6667, 0.4915], ["C", 0.3333, 0.0, 0.4915], ["C", 0.1667, 0.1667, 0.4915], ["C", 0.3333, 0.5, 0.4915], ["C", 0.5, 0.8333, 0.4915], ["C", 0.5, 0.3333, 0.4915], ["C", 0.6667, 0.6667, 0.4915], ["C", 0.8333, 0.0, 0.4915], ["C", 0.6667, 0.1667, 0.4915], ["C", 0.8333, 0.5, 0.4915], ["C", 0.0, 0.8333, 0.4915], ["C", 0.0, 0.3333, 0.4915], ["Si", 0.1667, 0.6667, 0.4488], ["Si", 0.3333, 0.0, 0.4488], ["Si", 0.1667, 0.1667, 0.4488], ["Si", 0.3333, 0.5, 0.4488], ["Si", 0.5, 0.8333, 0.4488], ["Si", 0.5, 0.3333, 0.4488], ["Si", 0.6667, 0.6667, 0.4488], ["Si", 0.8333, 0.0, 0.4488], ["Si", 0.6667, 0.1667, 0.4488], ["Si", 0.8333, 0.5, 0.4488], ["Si", 0.0, 0.8333, 0.4488], ["Si", 0.0, 0.3333, 0.4488], ["C", 1.0, 0.5, 0.4347], ["C", 0.1667, 0.8333, 0.4347], ["C", 0.0, 0.0, 0.4347], ["C", 0.1667, 0.3333, 0.4347], ["C", 0.3333, 0.6667, 0.4347], ["C", 0.3333, 0.1667, 0.4347], ["C", 0.5, 0.5, 0.4347], ["C", 0.6667, 0.8333, 0.4347], ["C", 0.5, 1.0, 0.4347], ["C", 0.6667, 0.3333, 0.4347], ["C", 0.8333, 0.6667, 0.4347], ["C", 0.8333, 0.1667, 0.4347], ["Si", 1.0, 0.5, 0.3919], ["Si", 0.1667, 0.8333, 0.3919], ["Si", 0.0, 0.0, 0.3919], ["Si", 0.1667, 0.3333, 0.3919], ["Si", 0.3333, 0.6667, 0.3919], ["Si", 0.3333, 0.1667, 0.3919], ["Si", 0.5, 0.5, 0.3919], ["Si", 0.6667, 0.8333, 0.3919], ["Si", 0.5, 1.0, 0.3919], ["Si", 0.6667, 0.3333, 0.3919], ["Si", 0.8333, 0.6667, 0.3919], ["Si", 0.8333, 0.1667, 0.3919], ["C", 0.1667, 0.6667, 0.3776], ["C", 0.3333, 0.0, 0.3776], ["C", 0.1667, 0.1667, 0.3776], ["C", 0.3333, 0.5, 0.3776], ["C", 0.5, 0.8333, 0.3776], ["C", 0.5, 0.3333, 0.3776], ["C", 0.6667, 0.6667, 0.3776], ["C", 0.8333, 0.0, 0.3776], ["C", 0.6667, 0.1667, 0.3776], ["C", 0.8333, 0.5, 0.3776], ["C", 0.0, 0.8333, 0.3776], ["C", 0.0, 0.3333, 0.3776], ["H", 0.1667, 0.6667, 0.3534], ["H", 0.3333, 0.0, 0.3534], ["H", 0.1667, 0.1667, 0.3534], ["H", 0.3333, 0.5, 0.3534], ["H", 0.5, 0.8333, 0.3534], ["H", 0.5, 0.3333, 0.3534], ["H", 0.6667, 0.6667, 0.3534], ["H", 0.8333, 0.0, 0.3534], ["H", 0.6667, 0.1667, 0.3534], ["H", 0.8333, 0.5, 0.3534], ["H", 0.0, 0.8333, 0.3534], ["H", 0.0, 0.3333, 0.3534], ["Si", 0.9998, 0.4979, 0.0014], ["Si", 0.1691, 0.8322, 0.001], ["Si", 0.0011, 0.9986, 0.9993], ["Si", 0.1711, 0.3335, 0.0002], ["Si", 0.3309, 0.6668, 0.9995], ["Si", 0.3358, 0.1661, 0.9963], ["Si", 0.5007, 0.5004, 0.0], ["Si", 0.6675, 0.8312, 0.0002], ["Si", 0.5035, 0.9983, 0.9988], ["Si", 0.6672, 0.3318, 0.9999], ["Si", 0.8321, 0.6642, 0.0008], ["Si", 0.8385, 0.1682, 0.9983], ["C", 0.1652, 0.6649, 0.0147], ["C", 0.3372, 0.0013, 0.0129], ["C", 0.1697, 0.1656, 0.0131], ["C", 0.3344, 0.5016, 0.0139], ["C", 0.4997, 0.8321, 0.0137], ["C", 0.4998, 0.3316, 0.0131], ["C", 0.6671, 0.6655, 0.0145], ["C", 0.8351, 0.0005, 0.0132], ["C", 0.6695, 0.1655, 0.013], ["C", 0.833, 0.4975, 0.0145], ["C", 0.0008, 0.8322, 0.014], ["C", 0.0031, 0.3328, 0.014], ["Si", 0.1665, 0.6664, 0.0573], ["Si", 0.3345, 0.001, 0.0563], ["Si", 0.1677, 0.1665, 0.0563], ["Si", 0.3335, 0.5004, 0.0568], ["Si", 0.4997, 0.8332, 0.0566], ["Si", 0.4994, 0.3324, 0.0563], ["Si", 0.6665, 0.6664, 0.057], ["Si", 0.8338, 0.0005, 0.0565], ["Si", 0.6671, 0.1662, 0.0564], ["Si", 0.833, 0.4994, 0.0572], ["Si", 0.0001, 0.8333, 0.0569], ["Si", 0.0004, 0.3329, 0.0569], ["C", 0.1667, 0.5, 0.071], ["C", 0.3333, 0.8333, 0.071], ["C", 0.1667, 1.0, 0.071], ["C", 0.3333, 0.3333, 0.071], ["C", 0.5, 0.6667, 0.071], ["C", 0.5, 0.1667, 0.071], ["C", 0.6667, 0.5, 0.071], ["C", 0.8333, 0.8333, 0.071], ["C", 0.6667, 1.0, 0.071], ["C", 0.8333, 0.3333, 0.071], ["C", 0.0, 0.6667, 0.071], ["C", 0.0, 0.1667, 0.071], ["Si", 0.1667, 0.5, 0.1139], ["Si", 0.3333, 0.8333, 0.1139], ["Si", 0.1667, 1.0, 0.1139], ["Si", 0.3333, 0.3333, 0.1139], ["Si", 0.5, 0.6667, 0.1139], ["Si", 0.5, 0.1667, 0.1139], ["Si", 0.6667, 0.5, 0.1139], ["Si", 0.8333, 0.8333, 0.1139], ["Si", 0.6667, 1.0, 0.1139], ["Si", 0.8333, 0.3333, 0.1139], ["Si", 0.0, 0.6667, 0.1139], ["Si", 0.0, 0.1667, 0.1139], ["C", 0.1667, 0.6667, 0.1281], ["C", 0.3333, 0.0, 0.1281], ["C", 0.1667, 0.1667, 0.1281], ["C", 0.3333, 0.5, 0.1281], ["C", 0.5, 0.8333, 0.1281], ["C", 0.5, 0.3333, 0.1281], ["C", 0.6667, 0.6667, 0.1281], ["C", 0.8333, 0.0, 0.1281], ["C", 0.6667, 0.1667, 0.1281], ["C", 0.8333, 0.5, 0.1281], ["C", 0.0, 0.8333, 0.1281], ["C", 0.0, 0.3333, 0.1281], ["Si", 0.1667, 0.6667, 0.1708], ["Si", 0.3333, 0.0, 0.1708], ["Si", 0.1667, 0.1667, 0.1708], ["Si", 0.3333, 0.5, 0.1708], ["Si", 0.5, 0.8333, 0.1708], ["Si", 0.5, 0.3333, 0.1708], ["Si", 0.6667, 0.6667, 0.1708], ["Si", 0.8333, 0.0, 0.1708], ["Si", 0.6667, 0.1667, 0.1708], ["Si", 0.8333, 0.5, 0.1708], ["Si", 0.0, 0.8333, 0.1708], ["Si", 0.0, 0.3333, 0.1708], ["C", 1.0, 0.5, 0.1849], ["C", 0.1667, 0.8333, 0.1849], ["C", 0.0, 0.0, 0.1849], ["C", 0.1667, 0.3333, 0.1849], ["C", 0.3333, 0.6667, 0.1849], ["C", 0.3333, 0.1667, 0.1849], ["C", 0.5, 0.5, 0.1849], ["C", 0.6667, 0.8333, 0.1849], ["C", 0.5, 1.0, 0.1849], ["C", 0.6667, 0.3333, 0.1849], ["C", 0.8333, 0.6667, 0.1849], ["C", 0.8333, 0.1667, 0.1849], ["Si", 1.0, 0.5, 0.2277], ["Si", 0.1667, 0.8333, 0.2277], ["Si", 0.0, 0.0, 0.2277], ["Si", 0.1667, 0.3333, 0.2277], ["Si", 0.3333, 0.6667, 0.2277], ["Si", 0.3333, 0.1667, 0.2277], ["Si", 0.5, 0.5, 0.2277], ["Si", 0.6667, 0.8333, 0.2277], ["Si", 0.5, 1.0, 0.2277], ["Si", 0.6667, 0.3333, 0.2277], ["Si", 0.8333, 0.6667, 0.2277], ["Si", 0.8333, 0.1667, 0.2277], ["C", 0.1667, 0.6667, 0.242], ["C", 0.3333, 0.0, 0.242], ["C", 0.1667, 0.1667, 0.242], ["C", 0.3333, 0.5, 0.242], ["C", 0.5, 0.8333, 0.242], ["C", 0.5, 0.3333, 0.242], ["C", 0.6667, 0.6667, 0.242], ["C", 0.8333, 0.0, 0.242], ["C", 0.6667, 0.1667, 0.242], ["C", 0.8333, 0.5, 0.242], ["C", 0.0, 0.8333, 0.242], ["C", 0.0, 0.3333, 0.242], ["H", 0.1667, 0.6667, 0.2662], ["H", 0.3333, 0.0, 0.2662], ["H", 0.1667, 0.1667, 0.2662], ["H", 0.3333, 0.5, 0.2662], ["H", 0.5, 0.8333, 0.2662], ["H", 0.5, 0.3333, 0.2662], ["H", 0.6667, 0.6667, 0.2662], ["H", 0.8333, 0.0, 0.2662], ["H", 0.6667, 0.1667, 0.2662], ["H", 0.8333, 0.5, 0.2662], ["H", 0.0, 0.8333, 0.2662], ["H", 0.0, 0.3333, 0.2662], ["O", 0.9962, 0.4922, 0.9631], ["O", 0.1718, 0.0213, 0.7145], ["O", 0.8292, 0.5417, 0.8573], ["N", 0.5721, 0.8817, 0.839], ["O", 0.7492, 0.4041, 0.7719], ["O", 0.7202, 0.8768, 0.8958], ["O", 0.3159, 0.6744, 0.9628], ["Zr", 0.3919, 0.3645, 0.8077], ["Zr", 0.5798, 0.7107, 0.8072], ["O", 0.6688, 0.3443, 0.6552], ["Zr", 0.3962, 0.7073, 0.8616], ["Zr", 0.2262, 0.4968, 0.7532], ["Zr", 0.1577, 0.7537, 0.8057], ["O", 0.0102, 0.9937, 0.9623], ["O", 0.7699, 0.7399, 0.8251], ["N", 0.1427, 0.9169, 0.8298], ["O", 0.9875, 0.6702, 0.7099], ["N", 0.6712, 0.0285, 0.719], ["O", 0.3414, 0.1734, 0.656], ["O", 0.306, 0.3747, 0.7261], ["O", 0.7333, 0.3735, 0.9072], ["Zr", 0.6321, 0.6487, 0.7387], ["O", 0.0808, 0.3774, 0.8482], ["Zr", 0.459, 0.8557, 0.754], ["N", 0.338, 0.1634, 0.9559], ["O", 0.2992, 0.9401, 0.9079], ["N", 0.1954, 0.341, 0.7855], ["Zr", 0.2245, 0.7237, 0.927], ["Zr", 0.5544, 0.8799, 0.6866], ["O", 0.4923, 0.1806, 0.7176], ["Zr", 0.344, 0.0453, 0.6879], ["N", 0.9877, 0.5161, 0.812], ["O", 0.3563, 0.8593, 0.7102], ["O", 0.8586, 0.1854, 0.9611], ["O", 0.996, 0.0393, 0.7751], ["O", 0.1805, 0.3504, 0.6561], ["N", 0.4024, 0.7366, 0.9061], ["Zr", 0.5506, 0.1711, 0.9303], ["O", 0.6664, 0.8456, 0.6555], ["Zr", 0.9512, 0.5532, 0.7531], ["Zr", 0.9839, 0.3232, 0.8058], ["N", 0.1695, 0.8497, 0.6619], ["N", 0.998, 0.0254, 0.6598], ["O", 0.997, 0.3847, 0.7609], ["O", 0.66, 0.5146, 0.7129], ["O", 0.1355, 0.0634, 0.8944], ["O", 0.5372, 0.5099, 0.8995], ["O", 0.1746, 0.6707, 0.7565], ["Zr", 0.9874, 0.8697, 0.6901], ["O", 0.4904, 0.5056, 0.6561], ["O", 0.057, 0.509, 0.9084], ["Zr", 0.5597, 0.0466, 0.8173], ["O", 0.6709, 0.3308, 0.9623], ["O", 0.4913, 0.4958, 0.9633], ["O", 0.836, 0.3849, 0.7156], ["Zr", 0.7752, 0.5451, 0.8095], ["O", 0.5159, 0.0005, 0.9606], ["Zr", 0.6662, 0.2291, 0.7393], ["Zr", 0.0231, 0.3235, 0.933], ["O", 0.4912, 1.0, 0.6575], ["O", 0.945, 0.0559, 0.8438], ["O", 0.0094, 0.1653, 0.7224], ["O", 0.6101, 0.0768, 0.772], ["Zr", 0.115, 0.2224, 0.8698], ["N", 0.582, 0.5473, 0.7822], ["O", 0.3697, 0.8959, 0.7918], ["Zr", 0.1457, 0.9735, 0.9345], ["O", 0.8257, 0.649, 0.964], ["O", 0.1769, 0.8326, 0.9637], ["O", 0.3949, 0.6638, 0.7767], ["N", 0.9548, 0.7209, 0.7843], ["O", 0.2122, 0.3566, 0.9062], ["Zr", 0.1665, 0.6821, 0.6889], ["O", 0.2821, 0.2295, 0.8461], ["O", 0.6582, 0.8477, 0.7694], ["O", 0.3354, 0.6727, 0.6584], ["Zr", 0.8265, 0.9956, 0.7421], ["N", 0.8217, 0.8322, 0.7204], ["Zr", 0.195, 0.1825, 0.7523], ["Zr", 0.3811, 0.3661, 0.9301], ["O", 0.8464, 0.6856, 0.6578], ["O", 0.4732, 0.1114, 0.8478], ["Zr", 0.5887, 0.8782, 0.928], ["O", 0.5778, 0.3942, 0.8308], ["Zr", 0.9672, 0.9053, 0.8113], ["Zr", 0.874, 0.5443, 0.9344], ["O", 0.023, 0.731, 0.9159], ["O", 0.7802, 0.1829, 0.8262], ["Zr", 0.3587, 0.5068, 0.6881], ["O", 0.6322, 0.068, 0.904], ["N", 0.21, 0.7081, 0.8512], ["O", 0.6641, 0.8272, 0.9637], ["O", 0.8333, 0.1793, 0.656], ["Zr", 0.0184, 0.5305, 0.8602], ["Zr", 0.765, 0.0342, 0.869], ["Zr", 0.0009, 0.2021, 0.679], ["O", 0.3536, 0.2057, 0.7781], ["Zr", 0.7916, 0.4959, 0.6841], ["O", 0.1778, 0.3364, 0.9625], ["Zr", 0.278, 0.0327, 0.8655], ["Zr", 0.6121, 0.4109, 0.8758], ["N", 0.4817, 0.6878, 0.7154], ["O", 0.9324, 0.1927, 0.8962], ["O", 0.0006, 0.5248, 0.6581], ["O", 0.4223, 0.5614, 0.835], ["O", 0.1699, 0.5025, 0.7058], ["O", 0.447, 0.2365, 0.9002]]}, "structure_after_r2scan": {"lattice_angstrom": [[9.228, 5.328, 0.0], [-9.228, 5.328, 0.0], [0.0, 0.0, 44.228]], "sites_fractional": [["Si", 0.9975, 0.5025, 0.6202], ["Si", 0.1647, 0.8366, 0.6223], ["Si", 0.9975, 0.0041, 0.6209], ["Si", 0.1683, 0.3361, 0.6182], ["Si", 0.332, 0.667, 0.62], ["Si", 0.333, 0.1684, 0.6196], ["Si", 0.4986, 0.5004, 0.6195], ["Si", 0.666, 0.8348, 0.6192], ["Si", 0.4963, 0.9993, 0.6202], ["Si", 0.6629, 0.3325, 0.6183], ["Si", 0.833, 0.6698, 0.62], ["Si", 0.8295, 0.1676, 0.619], ["C", 0.1657, 0.6691, 0.6067], ["C", 0.3313, 0.0003, 0.606], ["C", 0.166, 0.1681, 0.6056], ["C", 0.3331, 0.5026, 0.6052], ["C", 0.4978, 0.8335, 0.6059], ["C", 0.4979, 0.3344, 0.605], ["C", 0.6661, 0.6676, 0.6059], ["C", 0.8318, 0.0019, 0.6053], ["C", 0.6629, 0.1654, 0.6055], ["C", 0.8318, 0.5018, 0.6056], ["C", 0.9993, 0.8367, 0.6066], ["C", 0.9991, 0.3356, 0.6059], ["Si", 0.1666, 0.6675, 0.5633], ["Si", 0.3327, 0.9995, 0.5631], ["Si", 0.1663, 0.1664, 0.5628], ["Si", 0.3333, 0.5006, 0.5625], ["Si", 0.4993, 0.8333, 0.5629], ["Si", 0.4994, 0.3334, 0.5626], ["Si", 0.6667, 0.6666, 0.5629], ["Si", 0.8333, 0.0002, 0.5628], ["Si", 0.6656, 0.1658, 0.5627], ["Si", 0.8333, 0.5006, 0.5628], ["Si", 0.0002, 0.8342, 0.5634], ["Si", 0.9998, 0.3339, 0.5628], ["C", 0.1667, 0.5, 0.5486], ["C", 0.3333, 0.8333, 0.5486], ["C", 0.1667, 1.0, 0.5486], ["C", 0.3333, 0.3333, 0.5486], ["C", 0.5, 0.6667, 0.5486], ["C", 0.5, 0.1667, 0.5486], ["C", 0.6667, 0.5, 0.5486], ["C", 0.8333, 0.8333, 0.5486], ["C", 0.6667, 1.0, 0.5486], ["C", 0.8333, 0.3333, 0.5486], ["C", 0.0, 0.6667, 0.5486], ["C", 0.0, 0.1667, 0.5486], ["Si", 0.1667, 0.5, 0.5058], ["Si", 0.3333, 0.8333, 0.5058], ["Si", 0.1667, 1.0, 0.5058], ["Si", 0.3333, 0.3333, 0.5058], ["Si", 0.5, 0.6667, 0.5058], ["Si", 0.5, 0.1667, 0.5058], ["Si", 0.6667, 0.5, 0.5058], ["Si", 0.8333, 0.8333, 0.5058], ["Si", 0.6667, 1.0, 0.5058], ["Si", 0.8333, 0.3333, 0.5058], ["Si", 0.0, 0.6667, 0.5058], ["Si", 0.0, 0.1667, 0.5058], ["C", 0.1667, 0.6667, 0.4915], ["C", 0.3333, 0.0, 0.4915], ["C", 0.1667, 0.1667, 0.4915], ["C", 0.3333, 0.5, 0.4915], ["C", 0.5, 0.8333, 0.4915], ["C", 0.5, 0.3333, 0.4915], ["C", 0.6667, 0.6667, 0.4915], ["C", 0.8333, 0.0, 0.4915], ["C", 0.6667, 0.1667, 0.4915], ["C", 0.8333, 0.5, 0.4915], ["C", 0.0, 0.8333, 0.4915], ["C", 0.0, 0.3333, 0.4915], ["Si", 0.1667, 0.6667, 0.4488], ["Si", 0.3333, 0.0, 0.4488], ["Si", 0.1667, 0.1667, 0.4488], ["Si", 0.3333, 0.5, 0.4488], ["Si", 0.5, 0.8333, 0.4488], ["Si", 0.5, 0.3333, 0.4488], ["Si", 0.6667, 0.6667, 0.4488], ["Si", 0.8333, 0.0, 0.4488], ["Si", 0.6667, 0.1667, 0.4488], ["Si", 0.8333, 0.5, 0.4488], ["Si", 0.0, 0.8333, 0.4488], ["Si", 0.0, 0.3333, 0.4488], ["C", 1.0, 0.5, 0.4347], ["C", 0.1667, 0.8333, 0.4347], ["C", 0.0, 0.0, 0.4347], ["C", 0.1667, 0.3333, 0.4347], ["C", 0.3333, 0.6667, 0.4347], ["C", 0.3333, 0.1667, 0.4347], ["C", 0.5, 0.5, 0.4347], ["C", 0.6667, 0.8333, 0.4347], ["C", 0.5, 1.0, 0.4347], ["C", 0.6667, 0.3333, 0.4347], ["C", 0.8333, 0.6667, 0.4347], ["C", 0.8333, 0.1667, 0.4347], ["Si", 1.0, 0.5, 0.3919], ["Si", 0.1667, 0.8333, 0.3919], ["Si", 0.0, 0.0, 0.3919], ["Si", 0.1667, 0.3333, 0.3919], ["Si", 0.3333, 0.6667, 0.3919], ["Si", 0.3333, 0.1667, 0.3919], ["Si", 0.5, 0.5, 0.3919], ["Si", 0.6667, 0.8333, 0.3919], ["Si", 0.5, 1.0, 0.3919], ["Si", 0.6667, 0.3333, 0.3919], ["Si", 0.8333, 0.6667, 0.3919], ["Si", 0.8333, 0.1667, 0.3919], ["C", 0.1667, 0.6667, 0.3776], ["C", 0.3333, 0.0, 0.3776], ["C", 0.1667, 0.1667, 0.3776], ["C", 0.3333, 0.5, 0.3776], ["C", 0.5, 0.8333, 0.3776], ["C", 0.5, 0.3333, 0.3776], ["C", 0.6667, 0.6667, 0.3776], ["C", 0.8333, 0.0, 0.3776], ["C", 0.6667, 0.1667, 0.3776], ["C", 0.8333, 0.5, 0.3776], ["C", 0.0, 0.8333, 0.3776], ["C", 0.0, 0.3333, 0.3776], ["H", 0.1667, 0.6667, 0.3534], ["H", 0.3333, 0.0, 0.3534], ["H", 0.1667, 0.1667, 0.3534], ["H", 0.3333, 0.5, 0.3534], ["H", 0.5, 0.8333, 0.3534], ["H", 0.5, 0.3333, 0.3534], ["H", 0.6667, 0.6667, 0.3534], ["H", 0.8333, 0.0, 0.3534], ["H", 0.6667, 0.1667, 0.3534], ["H", 0.8333, 0.5, 0.3534], ["H", 0.0, 0.8333, 0.3534], ["H", 0.0, 0.3333, 0.3534], ["Si", 0.0009, 0.5006, 0.0004], ["Si", 0.1648, 0.8302, 1.0], ["Si", 0.0042, 0.0003, 0.9981], ["Si", 0.1714, 0.3352, 0.9999], ["Si", 0.3351, 0.6697, 0.0005], ["Si", 0.337, 0.1658, 0.9984], ["Si", 0.5006, 0.4995, 0.9998], ["Si", 0.6684, 0.8309, 0.0005], ["Si", 0.5018, 0.9949, 0.0006], ["Si", 0.6666, 0.3302, 0.001], ["Si", 0.831, 0.6634, 0.9996], ["Si", 0.836, 0.1671, 0.999], ["C", 0.1665, 0.6659, 0.0143], ["C", 0.3342, 0.9975, 0.0133], ["C", 0.1698, 0.1669, 0.0133], ["C", 0.3353, 0.5021, 0.014], ["C", 0.5023, 0.8319, 0.0151], ["C", 0.501, 0.3324, 0.0139], ["C", 0.6672, 0.6645, 0.0143], ["C", 0.837, 0.0005, 0.0129], ["C", 0.6679, 0.1642, 0.014], ["C", 0.8336, 0.498, 0.0142], ["C", 0.9989, 0.8319, 0.0133], ["C", 0.0025, 0.3341, 0.0135], ["Si", 0.1664, 0.6664, 0.057], ["Si", 0.3333, 0.9996, 0.0565], ["Si", 0.1673, 0.1665, 0.0563], ["Si", 0.3337, 0.5005, 0.0567], ["Si", 0.5003, 0.833, 0.0572], ["Si", 0.4997, 0.333, 0.0567], ["Si", 0.6666, 0.666, 0.0568], ["Si", 0.8344, 0.0003, 0.0562], ["Si", 0.6669, 0.166, 0.0568], ["Si", 0.8333, 0.4997, 0.0569], ["Si", 0.9994, 0.8332, 0.0564], ["Si", 0.0004, 0.3334, 0.0566], ["C", 0.1667, 0.5, 0.071], ["C", 0.3333, 0.8333, 0.071], ["C", 0.1667, 1.0, 0.071], ["C", 0.3333, 0.3333, 0.071], ["C", 0.5, 0.6667, 0.071], ["C", 0.5, 0.1667, 0.071], ["C", 0.6667, 0.5, 0.071], ["C", 0.8333, 0.8333, 0.071], ["C", 0.6667, 1.0, 0.071], ["C", 0.8333, 0.3333, 0.071], ["C", 0.0, 0.6667, 0.071], ["C", 0.0, 0.1667, 0.071], ["Si", 0.1667, 0.5, 0.1139], ["Si", 0.3333, 0.8333, 0.1139], ["Si", 0.1667, 1.0, 0.1139], ["Si", 0.3333, 0.3333, 0.1139], ["Si", 0.5, 0.6667, 0.1139], ["Si", 0.5, 0.1667, 0.1139], ["Si", 0.6667, 0.5, 0.1139], ["Si", 0.8333, 0.8333, 0.1139], ["Si", 0.6667, 1.0, 0.1139], ["Si", 0.8333, 0.3333, 0.1139], ["Si", 0.0, 0.6667, 0.1139], ["Si", 0.0, 0.1667, 0.1139], ["C", 0.1667, 0.6667, 0.1281], ["C", 0.3333, 0.0, 0.1281], ["C", 0.1667, 0.1667, 0.1281], ["C", 0.3333, 0.5, 0.1281], ["C", 0.5, 0.8333, 0.1281], ["C", 0.5, 0.3333, 0.1281], ["C", 0.6667, 0.6667, 0.1281], ["C", 0.8333, 0.0, 0.1281], ["C", 0.6667, 0.1667, 0.1281], ["C", 0.8333, 0.5, 0.1281], ["C", 0.0, 0.8333, 0.1281], ["C", 0.0, 0.3333, 0.1281], ["Si", 0.1667, 0.6667, 0.1708], ["Si", 0.3333, 0.0, 0.1708], ["Si", 0.1667, 0.1667, 0.1708], ["Si", 0.3333, 0.5, 0.1708], ["Si", 0.5, 0.8333, 0.1708], ["Si", 0.5, 0.3333, 0.1708], ["Si", 0.6667, 0.6667, 0.1708], ["Si", 0.8333, 0.0, 0.1708], ["Si", 0.6667, 0.1667, 0.1708], ["Si", 0.8333, 0.5, 0.1708], ["Si", 0.0, 0.8333, 0.1708], ["Si", 0.0, 0.3333, 0.1708], ["C", 1.0, 0.5, 0.1849], ["C", 0.1667, 0.8333, 0.1849], ["C", 0.0, 0.0, 0.1849], ["C", 0.1667, 0.3333, 0.1849], ["C", 0.3333, 0.6667, 0.1849], ["C", 0.3333, 0.1667, 0.1849], ["C", 0.5, 0.5, 0.1849], ["C", 0.6667, 0.8333, 0.1849], ["C", 0.5, 1.0, 0.1849], ["C", 0.6667, 0.3333, 0.1849], ["C", 0.8333, 0.6667, 0.1849], ["C", 0.8333, 0.1667, 0.1849], ["Si", 1.0, 0.5, 0.2277], ["Si", 0.1667, 0.8333, 0.2277], ["Si", 0.0, 0.0, 0.2277], ["Si", 0.1667, 0.3333, 0.2277], ["Si", 0.3333, 0.6667, 0.2277], ["Si", 0.3333, 0.1667, 0.2277], ["Si", 0.5, 0.5, 0.2277], ["Si", 0.6667, 0.8333, 0.2277], ["Si", 0.5, 1.0, 0.2277], ["Si", 0.6667, 0.3333, 0.2277], ["Si", 0.8333, 0.6667, 0.2277], ["Si", 0.8333, 0.1667, 0.2277], ["C", 0.1667, 0.6667, 0.242], ["C", 0.3333, 0.0, 0.242], ["C", 0.1667, 0.1667, 0.242], ["C", 0.3333, 0.5, 0.242], ["C", 0.5, 0.8333, 0.242], ["C", 0.5, 0.3333, 0.242], ["C", 0.6667, 0.6667, 0.242], ["C", 0.8333, 0.0, 0.242], ["C", 0.6667, 0.1667, 0.242], ["C", 0.8333, 0.5, 0.242], ["C", 0.0, 0.8333, 0.242], ["C", 0.0, 0.3333, 0.242], ["H", 0.1667, 0.6667, 0.2662], ["H", 0.3333, 0.0, 0.2662], ["H", 0.1667, 0.1667, 0.2662], ["H", 0.3333, 0.5, 0.2662], ["H", 0.5, 0.8333, 0.2662], ["H", 0.5, 0.3333, 0.2662], ["H", 0.6667, 0.6667, 0.2662], ["H", 0.8333, 0.0, 0.2662], ["H", 0.6667, 0.1667, 0.2662], ["H", 0.8333, 0.5, 0.2662], ["H", 0.0, 0.8333, 0.2662], ["H", 0.0, 0.3333, 0.2662], ["O", 0.9992, 0.5101, 0.9622], ["O", 0.1621, 0.0004, 0.7142], ["O", 0.7875, 0.4648, 0.8564], ["N", 0.5532, 0.8481, 0.8406], ["O", 0.7395, 0.3746, 0.7718], ["O", 0.6644, 0.8035, 0.8987], ["O", 0.3353, 0.6892, 0.9636], ["Zr", 0.3702, 0.3326, 0.8072], ["Zr", 0.5657, 0.6785, 0.8074], ["O", 0.6616, 0.3322, 0.655], ["Zr", 0.3755, 0.6691, 0.8624], ["Zr", 0.2084, 0.4677, 0.7532], ["Zr", 0.1382, 0.7145, 0.8058], ["O", 0.0257, 0.0062, 0.9608], ["O", 0.7521, 0.6975, 0.826], ["N", 0.1215, 0.8795, 0.8273], ["O", 0.9803, 0.6519, 0.7095], ["N", 0.6618, 0.0101, 0.7198], ["O", 0.3363, 0.1645, 0.6566], ["O", 0.2898, 0.3494, 0.7251], ["O", 0.7081, 0.3209, 0.9069], ["Zr", 0.6216, 0.6261, 0.739], ["O", 0.0564, 0.3324, 0.851], ["Zr", 0.4396, 0.8267, 0.7549], ["N", 0.3479, 0.1624, 0.9588], ["O", 0.2614, 0.8695, 0.9109], ["N", 0.1777, 0.3109, 0.7847], ["Zr", 0.1849, 0.662, 0.9288], ["Zr", 0.5459, 0.863, 0.6872], ["O", 0.4805, 0.1615, 0.7181], ["Zr", 0.3379, 0.0317, 0.6874], ["N", 0.977, 0.4896, 0.8162], ["O", 0.345, 0.8402, 0.7106], ["O", 0.8464, 0.1803, 0.9619], ["O", 0.9828, 0.0066, 0.7745], ["O", 0.1735, 0.3399, 0.6562], ["N", 0.3572, 0.6616, 0.9074], ["Zr", 0.5555, 0.147, 0.9321], ["O", 0.663, 0.8381, 0.656], ["Zr", 0.9364, 0.528, 0.7515], ["Zr", 0.9695, 0.2996, 0.8079], ["N", 0.1626, 0.8375, 0.6619], ["N", 0.9938, 0.0162, 0.6602], ["O", 0.9841, 0.3643, 0.762], ["O", 0.6503, 0.495, 0.7128], ["O", 0.1153, 0.9881, 0.8892], ["O", 0.5219, 0.4448, 0.896], ["O", 0.1601, 0.6447, 0.7584], ["Zr", 0.9771, 0.8541, 0.6892], ["O", 0.4871, 0.4972, 0.6563], ["O", 0.0543, 0.4365, 0.9085], ["Zr", 0.5471, 0.0183, 0.8185], ["O", 0.6699, 0.3239, 0.9634], ["O", 0.4923, 0.4901, 0.9629], ["O", 0.8223, 0.3639, 0.715], ["Zr", 0.7567, 0.5039, 0.81], ["O", 0.5109, 0.9867, 0.9632], ["Zr", 0.6535, 0.2012, 0.7392], ["Zr", 0.0114, 0.2588, 0.9315], ["O", 0.4855, 0.9884, 0.658], ["O", 0.916, 0.9983, 0.844], ["O", 0.9939, 0.143, 0.7229], ["O", 0.58, 0.0465, 0.7724], ["Zr", 0.0924, 0.1587, 0.8677], ["N", 0.5686, 0.5199, 0.7821], ["O", 0.3566, 0.856, 0.7947], ["Zr", 0.1768, 0.9917, 0.9344], ["O", 0.822, 0.6445, 0.9626], ["O", 0.1573, 0.8237, 0.9625], ["O", 0.3815, 0.6323, 0.776], ["N", 0.9337, 0.6816, 0.7833], ["O", 0.1862, 0.2501, 0.9098], ["Zr", 0.159, 0.6663, 0.6875], ["O", 0.2772, 0.2229, 0.8462], ["O", 0.6457, 0.8233, 0.7704], ["O", 0.33, 0.6614, 0.6584], ["Zr", 0.8147, 0.9714, 0.7428], ["N", 0.812, 0.8102, 0.7206], ["Zr", 0.1798, 0.1537, 0.7514], ["Zr", 0.383, 0.348, 0.9305], ["O", 0.8397, 0.6732, 0.6578], ["O", 0.4519, 0.0727, 0.8514], ["Zr", 0.5365, 0.8213, 0.9317], ["O", 0.556, 0.3403, 0.8263], ["Zr", 0.9449, 0.8637, 0.8095], ["Zr", 0.8325, 0.5041, 0.9356], ["O", 0.9826, 0.6232, 0.9053], ["O", 0.7644, 0.1508, 0.8238], ["Zr", 0.3504, 0.4886, 0.6881], ["O", 0.6029, 0.0114, 0.9062], ["N", 0.196, 0.6932, 0.8543], ["O", 0.6623, 0.823, 0.9641], ["O", 0.8326, 0.173, 0.6562], ["Zr", 0.9947, 0.4966, 0.8655], ["Zr", 0.735, 0.9651, 0.8729], ["Zr", 0.9959, 0.1918, 0.6798], ["O", 0.3319, 0.172, 0.7778], ["Zr", 0.7841, 0.4803, 0.6838], ["O", 0.1797, 0.3402, 0.9626], ["Zr", 0.2457, 0.9301, 0.8663], ["Zr", 0.5665, 0.3186, 0.8714], ["N", 0.473, 0.669, 0.7154], ["O", 0.9106, 0.1227, 0.8966], ["O", 0.9936, 0.5126, 0.6576], ["O", 0.4042, 0.5316, 0.8344], ["O", 0.1602, 0.4865, 0.7057], ["O", 0.415, 0.1698, 0.9047]]}, "definitions": "The barrier for holes is the channel's valence edge less the insulator's, and that for electrons is the insulator's conduction edge less the channel's. By our own rule, the glass's valence edge passes over one filled level for every 20 anions, which in oxides usually puts it 0.2 to 0.7 eV under the highest, and with nitrogen can put it further. Its conduction edge passes over up to as many empty levels that are spread over fewer than ten atoms.", "run_times": ["r²SCAN and HSE06 on the channel's crystal (8 atoms): 8 s on 16 vCPUs (Intel Xeon).", "melt, quench and vibrations of the glass with PET-MAD, 6 runs (101 atoms): 2,112 to 2,162 s each on 4 vCPUs (AMD EPYC).", "r²SCAN relaxation of the glass in the DFT code, 6 runs (101 atoms): 88 to 740 s each on 16 vCPUs (AMD EPYC).", "levels of the glass in the DFT code, once with HSE06 and twice with dielectric-dependent PBE0, 6 runs (101 atoms): 194 to 850 s each on 16 vCPUs (AMD EPYC, Intel Xeon).", "melt and quench of the insulator on the channel with PET-MAD, 10 runs (275 atoms): 688 to 2,676 s each on 16 vCPUs (AMD EPYC, Intel Xeon).", "r²SCAN relaxation of the stack in the DFT code, 10 runs (371 atoms): 179 to 554 s each on 16 vCPUs (AMD EPYC, Intel Xeon)."]}